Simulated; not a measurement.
{"formula": "Co3Ni2", "space_group": "R-3m", "property": "Bader charges", "method": {"name": "r²SCAN, with Bader's analysis of the density", "program": "our DFT code", "known_error": "In our tests on over 100 crystals, our DFT code's and VASP's mean charges of an element differed by 0.01 e in the median, and by about 0.3 e at most, in perchlorates, where our DFT code's match a calculation with all the electrons."}, "notes": ["Sites are numbered by element in the order of the structure's list, and are given only where an element's atoms differ by 0.05 e or more.", "A Bader charge is not an oxidation state: in a salt it's usually smaller, and in an alloy it also counts how the atoms share the space.", "Our own script averages the atoms' charges, and gives any maximum of the density on a bond between two like atoms of a non-metal or metalloid to those atoms.", "Electrons between the atoms, as in an electride, count as an atom's unless the density has a maximum there.", "The remaining notes are on the crystal's structure and ground state.", "r²SCAN puts the magnetic metals Cr, Fe and Co too low in energy beside many of their compounds, so one that has been made can seem unstable, most of all where that element is among its competing phases.", "r²SCAN can give a metal moments that are too large, or that the real one lacks, and can choose the wrong order."], "structure": {"cell": {"a": 2.465, "c": 30.355}, "sites": [["Co", "3a", 0, 0, 0], ["Co", "6c", 0, 0, 0.4], ["Ni", "6c", 0, 0, 0.2001]], "relaxed_in": "r²SCAN", "starting_structure": "a calculated one from the Alexandria database"}, "values": {"mean_charges_e": {"Co": 0.04, "Ni": -0.05}, "charges_of_unlike_sites_e": {"Co1": -0.01, "Co2": 0.06}, "mean_basin_volumes_Å3": {"Co": 10.6, "Ni": 10.7}}, "ground_state": {"method": "r²SCAN", "program": "our DFT code", "energy_above_hull_meV_per_atom": 31, "magnetic_order": "ferromagnetic"}, "notes_on_the_results": {"notes": ["The remaining notes are on the crystal's structure and ground state.", "Another structure of this formula, one built by analogy with a form of Fe₃Ni₂, in space group P4/mmm, lies 11 meV per atom below the crystal."]}, "run_times": {"this_property": ["Our DFT code, r²SCAN single point with Bader charges (5 atoms, 1,600 k-points, spin-polarised): 50 s on 4 vCPUs (AMD EPYC)."]}}